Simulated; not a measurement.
{"formula": "YRh2Ga3", "space_group": "P6/mmm", "property": "Bader charges", "method": {"name": "r²SCAN, with Bader's analysis of the density", "program": "our DFT code", "known_error": "In our tests on over 100 crystals, our DFT code's and VASP's mean charges of an element differed by 0.01 e in the median, and by about 0.3 e at most, in perchlorates, where our DFT code's match a calculation with all the electrons."}, "notes": ["A Bader charge is not an oxidation state: in a salt it's usually smaller, and in an alloy it also counts how the atoms share the space.", "Our own script averages the atoms' charges, and gives any maximum of the density on a bond between two like atoms of a non-metal or metalloid to those atoms.", "Electrons between the atoms, as in an electride, count as an atom's unless the density has a maximum there."], "values": {"mean_charges_e": {"Y": 1.68, "Rh": -0.96, "Ga": 0.08}, "mean_basin_volumes_Å3": {"Y": 16.3, "Rh": 19.2, "Ga": 15.6}}, "structure": {"cell": {"a": 5.345, "c": 4.098}, "sites": [["Y", "1a", 0, 0, 0], ["Rh", "2c", "1/3", "2/3", 0], ["Ga", "3g", 0.5, 0, 0.5]], "relaxed_in": "r²SCAN", "starting_structure": "a calculated one from the Alexandria database"}, "ground_state": {"method": "r²SCAN", "program": "our DFT code", "energy_above_hull_meV_per_atom": 62, "magnetic_order": "none"}, "run_times": {"this_property": ["Our DFT code, r²SCAN single point with Bader charges (6 atoms, 972 k-points): 12 s on 4 vCPUs (AMD EPYC)."]}}